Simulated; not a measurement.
{"material": "amorphous Ge₂₆Se₄₃Te₃₁", "family": "infrared chalcogenide glasses", "design": {"base": "Se", "second": "Ge", "second_percent": 26, "third": "Te", "third_percent": 31, "fourth": null, "fourth_percent": 0}, "nominal_atomic_percent": {"Ge": 26.0, "Se": 43.0, "Te": 31.0}, "method": "A learned potential (a NEP) cooled 6 melts of about 100 atoms (starting temperature 1200 K) at 0.7 K/ps, under 0.3 GPa, and another, PET-MAD, annealed them. r²SCAN+rVV10 then relaxed each glass's atoms and volume at 0 K. The melts were cooled under a load, which was chosen to bring six trial glasses near their measured densities. So fast a quench leaves more disorder than a real glass has, and the composition may really crystallise or unmix. VASP then calculated the cells in r²SCAN+rVV10 at one k-point, without spin. A cell counts as relaxed if no force is over 0.15 eV/Å. A learned potential proposes how the ions follow a strain or a field, and directions in which it slides are pinned. That can leave one cell's modulus a fifth too high. The moduli are Voigt's averages, an upper bound. Neighbours are counted within 0.4 Å of the sum of their covalent radii but not across four-membered rings, and their means are over the atoms. The mean bond length averages each kind of bond's median. The formation energy is from the elements' crystals and molecules, whose runs had their own cutoff and k-meshes, with no correction. The electrons' responses are plain r²SCAN's. The spectrum is of independent electrons on a finer mesh, with the empty bands raised by HSE06's shift. Tauc's line is fitted where α is 100,000 to 400,000 per cm. The index is at 1550 nm, from that spectrum alone. The index leaves out the defects' absorption, below the Tauc gap or under 0.25 eV in r²SCAN. A nearly gapless cell's index can be a fifth from the others'.", "check_against_measurements": {"summary": "Against measurements on chalcogenide films and glasses, this method's mean error, and its root-mean-square error in a change, were: density 3% low and 4% (32 cases, and 1 with no value); Young's modulus 14% low and 20% (32 cases); index 7% high and 11% (18 cases); dielectric constant κ 4% high and 24% (8 cases, and 2 with no value); Tauc gap 22% low and 29% (27 cases). Over amorphous materials of all sorts, they were 1% high and 2% for 50 bond lengths, and 1% high and 13% for 53 coordination numbers. Between like materials the Tauc gap did no better than predicting no change. There were too few cases to judge dielectric constant κ. No formation energy or thermal conductivity was compared.", "properties": {"density": {"bar": "met", "least_change_taken_as_resolved": "10%"}, "Young's modulus": {"bar": "missed, with an error in a change of 20%, against a bar of 13% and 44% for predicting no change", "least_change_taken_as_resolved": "22%"}, "refractive index": {"bar": "missed, with an error in a change of 11%, against a bar of 3.5% and 22% for predicting no change", "least_change_taken_as_resolved": "13%"}, "mean bond length": {"bar": "missed, with an error in a change of 2.7% among films, against a bar of 2% and 22% for predicting no change", "least_change_taken_as_resolved": "4%"}, "mean coordination number": {"bar": "missed, with an error in a change of 13% (15% among films), against a bar of 10% and 69% for predicting no change", "least_change_taken_as_resolved": "17%"}}, "failed": {"Tauc gap, between like materials": "an error in a change of 29%, against a bar of 9% and 24% for predicting no change"}}, "remarks": ["Tauc's line is fitted to the cells' mean r²SCAN spectrum of independent electrons, raised by that much, where α is 100,000 to 400,000 cm⁻¹."], "density_g_per_cm3": {"mean": 4.66, "standard_error": 0.034, "cells": 6}, "youngs_modulus_gpa": {"mean": 16.728, "standard_error": 0.725, "cells": 6}, "refractive_index": {"mean": 2.948, "standard_error": 0.006, "cells": 4}, "static_dielectric_constant": {"mean": 11.717, "standard_error": 0.409, "cells": 4}, "tauc_gap_ev": {"mean": 1.152, "standard_error": 0.025, "cells": 4}, "mean_coordination": {"mean": 2.537, "standard_error": 0.014, "cells": 6}, "mean_bond_length_angstrom": {"mean": 2.49, "standard_error": 0.003, "cells": 6}, "formation_energy_ev_per_atom": {"mean": -0.093, "standard_error": 0.003, "cells": 6}, "reuss_lower_bound_on_youngs_modulus_gpa": 14.642, "neighbours": {"Ge": {"Ge": {"number": 0.077, "median_distance_angstrom": 2.496}, "Se": {"number": 2.968, "median_distance_angstrom": 2.384}, "Te": {"number": 0.917, "median_distance_angstrom": 2.614}}, "Se": {"Ge": {"number": 1.795, "median_distance_angstrom": 2.384}, "Te": {"number": 0.209, "median_distance_angstrom": 2.57}}, "Te": {"Ge": {"number": 0.769, "median_distance_angstrom": 2.614}, "Se": {"number": 0.29, "median_distance_angstrom": 2.57}, "Te": {"number": 1.011, "median_distance_angstrom": 2.776}}}, "spectrum": {"note": "Near and below the gap it includes the defect states that so fast a quench leaves.", "photon_energy_ev": [0.2, 0.7, 1.2, 1.7, 2.2, 2.7, 3.2, 3.7, 4.2], "epsilon_2": [0.0, 0.0, 0.543, 2.744, 5.26, 7.527, 8.313, 7.68, 6.991]}, "notes_on_the_results": {"remarks": ["HSE06's highest filled and lowest empty levels at Γ, which may be a defect's, lie 1.14, 1.25, 1.01, 1.07 eV apart in the cells. It puts the six levels on each side of the gap 0.47 eV further apart, on average, than r²SCAN does.", "The cells' own indices are 2.953, 2.959, 2.948, 2.932, and those cells' mean density is 4.673 g/cm³."]}, "run_times": ["melt and quench on a learned NEP in LAMMPS, and an anneal on PET-MAD-S 1.6, 6 runs (100 atoms): 950 to 1,455 s each on 4 vCPUs (AMD EPYC, Intel Xeon).", "r²SCAN+rVV10 relaxation in VASP, 6 runs (100 atoms): 677 to 1,605 s each on 16 vCPUs (AMD EPYC, Intel Xeon).", "r²SCAN response to a field in VASP, 4 runs (100 atoms): 2,450 to 3,162 s each on 16 vCPUs (AMD EPYC).", "r²SCAN+rVV10 force constants in VASP, 4 runs (100 atoms): 536 to 1,141 s each on 16 vCPUs (AMD EPYC, Intel Xeon).", "r²SCAN+rVV10 elastic constants in VASP, 6 runs (100 atoms): 788 to 1,621 s each on 16 vCPUs (AMD EPYC, Intel Xeon).", "HSE06 levels in VASP, 4 runs (100 atoms): 197 to 232 s each on 16 vCPUs (AMD EPYC, Intel Xeon).", "r²SCAN optical spectrum in VASP, 4 runs (100 atoms): 577 to 1,523 s each on 16 vCPUs (AMD EPYC)."]}